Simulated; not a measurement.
{"formula": "BaFeSn2F8", "space_group": "P-1", "property": "electric field gradients and quadrupole couplings", "method": {"name": "r²SCAN+U (U = 2.5 eV on Fe)", "program": "dft", "known_error": "In our tests on 74 crystals, none a known magnet or with a U, 83 quadrupole couplings lay typically 10% from the measured ones, but small ones can be far off, and in four salts with nearly degenerate d orbitals Fe's Mössbauer splittings were mostly 1.6 to 3 times too large."}, "notes": ["The gradients are for atoms at rest. Vzz is the tensor's principal value of largest size. A coupling is the size of eQVzz/h, for the isotope's tabulated quadrupole moment Q (Stone, IAEA, INDC(NDS)-0833, 2021). A site's number counts its element's sites in the structure's order.", "Spin–orbit coupling is left out, which can move the gradients at and beside Sn. In our tests it moved some heavy elements' by next to nothing, and Bi's in Bi₂Se₃ by over half.", "The gradients are those of the magnetic state, whose order, uneven filling of the orbitals or slight distortion can give a site a gradient or an asymmetry that the structure's symmetry forbids. Where it makes a site's atoms differ, the largest is given. An NQR line leaves out the hyperfine field of that order, which would split it.", "The remaining notes are on the crystal's structure and ground state.", "In our tests on five chlorides and bromides, the gap in r²SCAN with a U was up to 1.5 eV too narrow. We have tested no fluoride, whose gap may be several eV too narrow.", "r²SCAN+U can choose the wrong magnetic order, or give one to a crystal that really has none."], "caution": "Some of these results are doubtful; see the notes after them.", "structure": {"cell": {"a": 4.797, "b": 5.232, "c": 7.884, "alpha": 90.58, "beta": 98.59, "gamma": 89.96}, "sites": [["Ba", "1a", 0, 0, 0], ["Fe", "1b", 0, 0, 0.5], ["Sn", "2i", 0.4357, 0.5241, 0.2642], ["F", "2i", 0.1882, 0.2357, 0.7153], ["F", "2i", 0.186, 0.1522, 0.3196], ["F", "2i", 0.3034, 0.6743, 0.5466], ["F", "2i", 0.435, 0.7513, 0.9097]], "relaxed_in": "r²SCAN+U (U = 2.5 eV on Fe)", "starting_structure": "a calculated one from the Alexandria database"}, "values": {"sites": {"Ba": {"Vzz_1e21_V_per_m2": 17.7, "asymmetry": 0.77, "Vzz_axis": "at 73° to its shortest bond (to F)", "isotope": "137Ba", "quadrupole_coupling_size_MHz": 101, "highest_NQR_line_MHz": 55.4}, "Fe": {"Vzz_1e21_V_per_m2": 13.5, "asymmetry": 0.33}, "Sn": {"Vzz_1e21_V_per_m2": -20.6, "asymmetry": 0.23}, "F1": {"Vzz_1e21_V_per_m2": -6.42, "asymmetry": 0.99}, "F2": {"Vzz_1e21_V_per_m2": 6.43, "asymmetry": 0.48}, "F3": {"Vzz_1e21_V_per_m2": 9.0, "asymmetry": 0.72}, "F4": {"Vzz_1e21_V_per_m2": 5.59, "asymmetry": 0.62}}}, "ground_state": {"method": "r²SCAN+U", "program": "dft", "energy_above_hull_meV_per_atom": 79, "magnetic_order": "ferromagnetic", "kind_of_order_is_decided_in_this_method": false}, "notes_on_the_results": {"notes": ["Where the asymmetry is near 1, Vzz's sign and axis say little.", "The remaining notes are on the crystal's structure and ground state.", "The magnetic order is undecided, since the lowest states are too close to rank with confidence.", "The gap depends on the order: in r²SCAN+U and on the same k-points, another state, with opposed spins and no net moment, has a gap that is 0.07 eV wider.", "The electrons with a U may settle in several states, and this is the lowest that a search found in this cell."]}, "run_times": {"this_property": ["r²SCAN+U single point with electric field gradients (12 atoms, 192 k-points, spin-polarised): 48 s on 16 vCPUs (AMD EPYC)."]}}